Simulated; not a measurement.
{"formula": "NiCu2Au", "space_group": "I-4m2", "property": "Bader charges", "method": {"name": "r²SCAN, with Bader's analysis of the density", "program": "our DFT code", "known_error": "In our tests on over 100 crystals, our DFT code's and VASP's mean charges of an element differed by 0.01 e in the median, and by about 0.3 e at most, in perchlorates, where our DFT code's match a calculation with all the electrons."}, "notes": ["A Bader charge is not an oxidation state: in a salt it's usually smaller, and in an alloy it also counts how the atoms share the space.", "Our own script averages the atoms' charges, and gives any maximum of the density on a bond between two like atoms of a non-metal or metalloid to those atoms.", "Electrons between the atoms, as in an electride, count as an atom's unless the density has a maximum there.", "The values leave out spin–orbit coupling."], "values": {"mean_charges_e": {"Ni": 0.14, "Cu": 0.21, "Au": -0.56}, "mean_basin_volumes_Å3": {"Ni": 11.3, "Cu": 11.0, "Au": 17.6}}, "structure": {"cell": {"a": 3.727, "c": 7.328}, "sites": [["Ni", "2a", 0, 0, 0], ["Cu", "2b", 0, 0, 0.5], ["Cu", "2c", 0, 0.5, 0.25], ["Au", "2d", 0, 0.5, 0.75]], "relaxed_in": "r²SCAN", "starting_structure": "a calculated one from the Alexandria database"}, "ground_state": {"method": "r²SCAN", "program": "our DFT code", "energy_above_hull_meV_per_atom": 67, "magnetic_order": "none"}, "run_times": {"this_property": ["Our DFT code, r²SCAN single point with Bader charges (4 atoms, 4,500 k-points): 44 s on 4 vCPUs (Intel Xeon)."]}}